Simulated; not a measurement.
{"formula": "KCaInCl6", "space_group": "P-31c", "property": "electric field gradients and quadrupole couplings", "method": {"name": "r²SCAN+rVV10", "program": "dft", "known_error": "In our tests on 74 crystals, 83 quadrupole couplings of various elements lay typically 10% from the measured ones, and within 25% four times in five, though small ones can be far off."}, "notes": ["The gradients are for atoms at rest. Vzz is the tensor's principal value of largest size. A coupling is the size of eQVzz/h, for the isotope's tabulated quadrupole moment Q (Stone, IAEA, INDC(NDS)-0833, 2021).", "Spin–orbit coupling is left out, which can move the gradients at and beside In. In our tests it moved some heavy elements' by next to nothing, and Bi's in Bi₂Se₃ by over half.", "The remaining notes are on the crystal's structure and ground state.", "The gap of a halide in r²SCAN+rVV10 is typically 25 to 35% too narrow, by our tests."], "values": {"sites": {"K": {"Vzz_1e21_V_per_m2": -0.179, "asymmetry": 0.0, "isotope": "39K", "quadrupole_coupling_size_MHz": 0.261, "highest_NQR_line_MHz": 0.131}, "Ca": {"Vzz_1e21_V_per_m2": 0.83, "asymmetry": 0.0, "isotope": "43Ca", "quadrupole_coupling_size_MHz": 0.818, "highest_NQR_line_MHz": 0.175}, "In": {"Vzz_1e21_V_per_m2": -0.22, "asymmetry": 0.0, "isotope": "115In", "quadrupole_coupling_size_MHz": 4.02, "highest_NQR_line_MHz": 0.67}, "Cl": {"Vzz_1e21_V_per_m2": 10.4, "asymmetry": 0.43, "Vzz_axis": "towards a neighbouring In", "isotope": "35Cl", "quadrupole_coupling_size_MHz": 20.6, "highest_NQR_line_MHz": 10.6}}}, "structure": {"cell": {"a": 6.865, "c": 12.956}, "sites": [["K", "2b", 0, 0, 0], ["Ca", "2c", "1/3", "2/3", 0.25], ["In", "2d", "2/3", "1/3", 0.25], ["Cl", "12i", 0.0219, 0.379, 0.6365]], "relaxed_in": "r²SCAN+rVV10", "starting_structure": "a calculated one from the Alexandria database"}, "ground_state": {"method": "r²SCAN+rVV10", "program": "dft", "energy_above_hull_meV_per_atom": 9, "magnetic_order": "none"}, "notes_on_the_results": {"notes": ["By Löwdin's projections, Cl's p orbital along the axis of Vzz holds 1.72 electrons, and the two across it 1.90 each on average. These counts move charge from anions to cations, so they compare only between sites with like neighbours, and to about 0.03 electron. In our tests an imbalance of under 0.2 electron followed the gradient poorly."]}, "run_times": {"this_property": ["r²SCAN+rVV10 single point with electric field gradients (18 atoms, 75 k-points): 35 s on 4 vCPUs (Intel Xeon).", "r²SCAN+rVV10 single point (18 atoms, 75 k-points): 42 s on 4 vCPUs (Intel Xeon).", "Together these used 5.1 vCPU-minutes."]}}